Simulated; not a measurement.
{"formula": "ZnIn2GaSn2", "space_group": "Ibam", "property": "plasma frequency and Fermi velocity", "method": {"name": "r²SCAN", "program": "The DFT code and BoltzTraP2 26.3.1", "known_error": "In our tests on 28 metals, its plasma frequencies missed the measured ones by 13% in the median and were mostly too high, most of all in the magnets Fe and FeSn, at 1.7 and 2.6 times the measured."}, "notes": ["BoltzTraP2 interpolated the bands from 12926 irreducible k-points. The sums over the Fermi surface are at 300 K, without spin–orbit coupling. The plasma frequency is Drude's, unscreened. All electrons are taken to have one mean free path λ, which isn't calculated. Correlations that make electrons heavier are left out.", "The remaining notes are on the crystal's structure and ground state.", "r²SCAN puts grey tin, the reference for Sn, about 0.1 eV per atom too far below white tin, the metal (against the real difference in Mehl et al., arXiv:2010.07168). So a metal's formation energy can be about 0.1 eV too high for each Sn atom, as our fit to measured intermetallics also finds, with a wide scatter. That changes its energy above the hull only where elemental Sn is a competing phase."], "values": {"plasma_frequency_eV": 6.61, "rms_fermi_velocity_1e5_m_per_s": 9.87, "resistivity_times_mean_free_path_1e-16_ohm_m2": 11.6, "lowest_plasma_frequency_eV": 6.24, "highest_plasma_frequency_eV": 7.03, "resistivity_times_mean_free_path_along_best_axis_1e-16_ohm_m2": 10.3, "resistivity_times_mean_free_path_along_worst_axis_1e-16_ohm_m2": 12.7}, "structure": {"cell": {"a": 6.188, "b": 15.958, "c": 5.976}, "sites": [["Zn", "4a", 0, 0, 0.25], ["In", "8j", 0.2347, 0.3176, 0], ["Ga", "4b", 0.5, 0, 0.25], ["Sn", "8j", 0.2353, 0.12, 0]], "relaxed_in": "r²SCAN", "starting_structure": "a calculated one from the Alexandria database"}, "ground_state": {"method": "r²SCAN", "program": "dft", "energy_above_hull_meV_per_atom": 126, "magnetic_order": "none"}, "notes_on_the_results": {"notes": ["The plasma frequency is 7.03 eV along c, 6.54 along a and 6.24 along b, with a root mean square of 6.61. On their own k-mesh, these sums have 0.42 states per eV and atom at the Fermi level.", "The resistivity times λ is 10.3 × 10⁻¹⁶ Ω m² along c, 12.1 along a and 12.7 along b, with a harmonic mean of 11.6."]}, "run_times": {"this_property": ["r²SCAN single point with band energies, 22 runs (12 atoms, 147 k-points): from 8 s (bands at 50 k-points) to 1.8 min (bands at 1,847 k-points) on 16 vCPUs, summing to 18 min.", "BoltzTraP2, band interpolation and Boltzmann transport, 5 runs (12 atoms, 9 bands): from 6 s (50 irreducible k-points) to 41 s (2,236 irreducible k-points) on 4 vCPUs (Intel Xeon), summing to 91 s.", "BoltzTraP2, band interpolation and Boltzmann transport, 2 runs (12 atoms, 9 bands): 1.9 min (5,836 irreducible k-points) and 12 min (12,926 irreducible k-points) on 32 vCPUs.", "Together these used 12 vCPU-hours."]}}